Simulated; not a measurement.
{"formula": "Cd2Al2Se5", "space_group": "P2_1", "property": "electric field gradients and quadrupole couplings", "method": {"name": "r²SCAN+rVV10", "program": "dft", "known_error": "In our tests on 74 crystals, 83 quadrupole couplings of various elements lay typically 10% from the measured ones, and within 25% four times in five, though small ones can be far off."}, "notes": ["The gradients are for atoms at rest. Vzz is the tensor's principal value of largest size. A coupling is the size of eQVzz/h, for the isotope's tabulated quadrupole moment Q (Stone, IAEA, INDC(NDS)-0833, 2021). A site's number counts its element's sites in the structure's order.", "The remaining notes are on the crystal's structure and ground state.", "The gap in r²SCAN+rVV10 is typically 20 to 30% too narrow, by our tests."], "caution": "Some of these results are doubtful; see the notes after them.", "values": {"sites": {"Cd1": {"Vzz_1e21_V_per_m2": 5.04, "asymmetry": 0.44}, "Cd2": {"Vzz_1e21_V_per_m2": -6.34, "asymmetry": 0.67}, "Al1": {"Vzz_1e21_V_per_m2": -0.65, "asymmetry": 0.87, "Vzz_axis": "at 15° to its shortest bond (to Se)", "isotope": "27Al", "quadrupole_coupling_size_MHz": 2.31, "highest_NQR_line_MHz": 0.624}, "Al2": {"Vzz_1e21_V_per_m2": -0.51, "asymmetry": 0.83, "Vzz_axis": "at 14° to its shortest bond (to Se)", "isotope": "27Al", "quadrupole_coupling_size_MHz": 1.8, "highest_NQR_line_MHz": 0.488}, "Se1": {"Vzz_1e21_V_per_m2": -9.81, "asymmetry": 0.23}, "Se2": {"Vzz_1e21_V_per_m2": 4.7, "asymmetry": 0.23}, "Se3": {"Vzz_1e21_V_per_m2": -13.3, "asymmetry": 0.33}, "Se4": {"Vzz_1e21_V_per_m2": -14.4, "asymmetry": 0.41}, "Se5": {"Vzz_1e21_V_per_m2": -15.3, "asymmetry": 0.33}}}, "structure": {"cell": {"a": 7.046, "b": 6.576, "c": 10.602, "beta": 109.27}, "sites": [["Cd", "2a", 0.0665, 0, 0.3247], ["Cd", "2a", 0.1588, 0.517, 0.1244], ["Al", "2a", 0.3474, 0.5187, 0.5083], ["Al", "2a", 0.4717, 0.011, 0.1009], ["Se", "2a", 0.0511, 0.602, 0.3308], ["Se", "2a", 0.1438, 0.1104, 0.1012], ["Se", "2a", 0.2931, 0.659, 0.7043], ["Se", "2a", 0.3608, 0.1523, 0.5285], ["Se", "2a", 0.502, 0.6466, 0.1022]], "relaxed_in": "r²SCAN+rVV10", "starting_structure": "a guess, made by putting other elements into another crystal's structure, and relaxing or resizing it with learned potentials"}, "ground_state": {"method": "r²SCAN+rVV10", "program": "dft", "energy_above_hull_meV_per_atom": 4, "magnetic_order": "none"}, "notes_on_the_results": {"notes": ["By Löwdin's projections, Al1's p orbital along the axis of Vzz holds 0.57 electrons, and the two across it 0.57 each on average; Al2's p orbital along the axis of Vzz holds 0.56 electrons, and the two across it 0.56 each on average. These counts move charge from anions to cations, so they compare only between sites with like neighbours, and to about 0.03 electron. In our tests an imbalance of under 0.2 electron followed the gradient poorly.", "Where the asymmetry is near 1, Vzz's sign and axis say little."]}, "run_times": {"this_property": ["r²SCAN+rVV10 single point with electric field gradients (18 atoms, 90 k-points): 44 s on 16 vCPUs (Intel Xeon).", "r²SCAN+rVV10 single point (18 atoms, 90 k-points): 57 s on 16 vCPUs (Intel Xeon).", "Together these used 27 vCPU-minutes."]}}